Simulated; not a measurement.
{"material": "amorphous SiO₂/largely crystalline HfO₂ with an oxide layer of 75% Ba and 25% Lu", "family": "dipole layers between amorphous silica and largely crystalline hafnia", "design": {"dopant": "Ba", "codopant": "Lu", "share": 25}, "added_cations_1e14_per_cm2": {"Ba": 5.44, "Lu": 1.81}, "method": "Learned potentials made this structure. NEP89 quenched the two films, and PET-MAD relaxed them, and then, with every mass set to 25 u, melted the middle of the stack at 5000 K, held it at 3200 K for 4.5 ps, cooled it to 1400 K in 9 ps and then to 100 K, and relaxed it. r²SCAN at 500 eV (PAW, Γ point, dipole correction) then relaxed it for up to 12 steps, towards 0.12 eV/Å. Atoms tagged 0 stayed where the potentials put them, and those tagged 2 moved as one body. The undoped stacks' and crystalline oxides' values were calculated beforehand in the DFT code, with the same PAW files. A threshold shift is the vacuum step of a blank, which is the same stack with a layer of HfO₂, less this stack's.", "check_against_measurements": "This method missed its check: for six elements, differences between mean shifts were 0.32 V off, where 0.25 was allowed and predicting no change gives 0.44. That supports a large change's direction, and not its size. The other quantities are unchecked. No measured shift was compared for Ba. No measured shift was compared for Lu.", "limits": "There is no silicon channel, gate metal or fixed charge, and the layer was put at the interface by hand. The potentials have no explicit long-range electrostatics. PET-MAD's energies favour large dipoles more than r²SCAN's do, so it probably exaggerates differences between layers. The slab's free faces can set its gap. The melt's height is fixed by an assumed volume for each oxide, which the added thickness mostly repeats.", "note": "This is one small glass. Its step scatters from glass to glass by 0.6 to 1.2 V, depending on the layer, so only the mean of many is a prediction. A state's shares are as the DFT code divides it among the atoms, and another division would give other shares.", "zero_of_the_shifts": "The blank only adds HfO₂ to HfO₂, which should shift nothing, yet its vacuum step lies 0.26 ± 0.05 V from that of the stack with no layer, for an unknown cause. So the zero of these shifts is unsure by about that much, and those from the blank were mostly more negative than the measured ones.", "threshold_shift_of_all_cells_V": {"mean": -1.091, "standard_error": 0.083, "cells": 128, "mean_from_the_stack_with_no_layer": -0.827}, "r2SCAN": {"vacuum_step_hafnia_less_silica_eV": 0.359, "slab_gap_eV": 3.072, "highest_filled_state_shares": {"O": 0.94, "Si": 0.0, "Hf": 0.01, "Ba": 0.04, "Lu": 0.01}, "lowest_empty_state_shares": {"O": 0.61, "Si": 0.38, "Hf": 0.0, "Ba": 0.01, "Lu": 0.0}, "threshold_shift_V": -1.626, "largest_force_left_eV_per_angstrom": 0.158, "dopants": {"Ba": {"effective_coordination_number": 5.45, "oxygen_bond_angstrom": 2.682, "share_of_its_oxygens_on_Si": 0.59, "share_of_its_oxygens_on_Hf": 0.55}, "Lu": {"effective_coordination_number": 4.98, "oxygen_bond_angstrom": 2.208, "share_of_its_oxygens_on_Si": 0.64, "share_of_its_oxygens_on_Hf": 0.36}}, "Si_O_Si_bridges": 42, "oxygens_on_one_Si": 12, "O_O_bonds": 0}, "structure_from_the_learned_potentials": {"cell_angstrom": [10.5, 10.5, 29.0], "elements": "O O Si O O O O O O Si Si O Si Si Si O O O Si O O O Si O O O Si Si O O Si O O O Si O Si O O Si O O O O O Si O Si O Si Si O O Si Si Si O O O O O Si O O O O Si Si O O O O Hf O O Hf Hf O O Hf O O O Hf O O O O O O O O O Hf O O O Hf Hf O O Hf O Hf O O Hf O Hf O Hf O O O Hf O Hf Hf O O O O O Hf Hf O Hf Hf Hf Hf O O O O O O Hf O O O O Hf O O Ba Lu Ba O Ba Lu O Ba O O O O O O Ba O Ba", "tags": "01111011100000101111101111100001011011100010001001100011011011101101010121122121111122211211222211222111122221212111122222112112111111221122222211111111111111111", "positions_angstrom": [[4.499, 5.243, 7.828], [3.927, 1.14, 10.708], [6.616, 8.312, 11.679], [6.426, 5.949, 15.894], [5.884, 9.821, 11.561], [5.368, 9.921, 7.658], [7.776, 8.416, 12.789], [8.122, 2.916, 11.004], [8.912, 8.479, 8.786], [0.792, 3.009, 8.479], [7.914, 2.068, 6.204], [8.447, 5.785, 8.338], [2.76, 0.124, 5.464], [0.438, 2.083, 5.694], [8.485, 7.028, 9.503], [2.792, 8.955, 5.05], [1.799, 2.208, 9.459], [7.092, 7.565, 10.286], [0.148, 5.811, 15.285], [9.487, 6.636, 10.706], [9.217, 0.735, 9.424], [0.823, 3.657, 5.309], [5.46, 0.788, 11.013], [6.273, 0.984, 9.636], [0.806, 9.493, 9.059], [10.036, 3.22, 9.484], [0.223, 0.044, 12.012], [3.788, 9.513, 7.852], [1.086, 4.467, 7.76], [6.609, 2.054, 5.199], [2.963, 7.455, 5.881], [4.686, 5.979, 10.334], [4.731, 3.863, 5.574], [3.746, 5.446, 12.807], [4.742, 4.709, 9.334], [4.02, 1.155, 5.045], [2.911, 2.412, 10.618], [1.772, 7.89, 11.1], [5.91, 2.116, 11.895], [8.201, 5.135, 6.881], [9.337, 1.757, 5.451], [6.716, 5.608, 6.312], [10.121, 1.537, 11.747], [8.079, 3.522, 6.908], [2.84, 0.066, 7.083], [6.01, 0.874, 8.074], [5.448, 7.38, 12.347], [5.057, 2.26, 5.732], [9.622, 5.495, 6.11], [9.345, 2.057, 10.394], [4.997, 5.863, 11.944], [3.342, 8.028, 7.358], [1.396, 0.926, 5.004], [5.08, 5.308, 6.299], [1.963, 9.212, 10.21], [7.915, 6.125, 16.617], [7.493, 1.018, 7.395], [1.701, 10.432, 11.334], [2.381, 2.845, 12.042], [1.676, 6.366, 5.898], [6.122, 3.869, 9.639], [6.611, 3.43, 11.139], [9.756, 9.5, 11.114], [4.261, 6.503, 5.501], [3.385, 9.425, 9.441], [9.055, 5.44, 15.652], [0.707, 5.04, 6.248], [9.754, 9.679, 9.464], [0.707, 1.94, 7.276], [0.128, 9.855, 13.446], [5.08, 1.998, 7.345], [3.597, 3.738, 9.904], [9.076, 4.763, 22.457], [3.178, 7.182, 15.638], [1.092, 4.544, 15.764], [3.825, 2.176, 23.563], [7.325, 2.177, 23.565], [2.114, 5.528, 20.309], [5.574, 6.125, 23.938], [5.395, 8.957, 18.818], [0.456, 2.408, 18.229], [2.128, 9.985, 16.04], [8.799, 7.41, 19.897], [9.104, 8.811, 18.492], [0.321, 8.899, 22.181], [9.077, 3.32, 23.987], [3.824, 8.898, 22.178], [5.616, 1.563, 16.039], [7.928, 5.165, 18.01], [3.828, 6.177, 21.979], [8.338, 7.675, 16.952], [5.756, 2.171, 19.768], [7.319, 8.897, 22.18], [9.069, 10.011, 22.464], [7.322, 6.178, 21.979], [9.07, 0.877, 23.937], [3.054, 2.803, 19.04], [0.207, 6.25, 19.867], [5.572, 10.015, 22.467], [7.329, 3.648, 22.171], [2.074, 3.318, 23.981], [0.256, 0.851, 19.703], [7.271, 9.866, 18.44], [3.902, 0.537, 16.253], [9.024, 4.919, 20.327], [0.325, 6.179, 21.978], [5.577, 4.765, 22.456], [5.573, 0.88, 23.944], [0.321, 7.422, 23.567], [9.204, 2.189, 20.221], [3.823, 7.423, 23.567], [5.177, 8.861, 16.628], [9.069, 8.566, 23.992], [5.557, 4.943, 20.252], [9.28, 3.555, 18.75], [5.576, 10.261, 20.389], [7.144, 6.25, 19.866], [0.323, 2.175, 23.561], [2.072, 6.123, 23.934], [3.827, 3.647, 22.169], [2.073, 0.876, 23.934], [0.321, 0.928, 21.978], [6.108, 6.963, 18.268], [7.401, 1.057, 19.757], [7.319, 7.422, 23.568], [7.941, 2.224, 18.071], [2.051, 3.831, 17.607], [2.072, 10.01, 22.462], [4.737, 6.845, 16.692], [3.991, 6.204, 19.824], [3.613, 7.738, 18.486], [2.798, 2.344, 16.286], [2.063, 0.168, 20.28], [5.498, 7.587, 20.426], [3.83, 0.928, 21.98], [2.072, 8.566, 23.99], [3.928, 1.258, 19.899], [3.664, 5.228, 17.783], [7.32, 0.928, 21.981], [0.325, 3.648, 22.167], [5.57, 8.569, 23.996], [2.076, 4.762, 22.456], [9.073, 6.125, 23.936], [5.575, 3.322, 23.982], [1.464, 5.291, 11.457], [9.758, 7.749, 12.551], [6.824, 9.962, 15.142], [6.215, 4.695, 12.098], [0.375, 1.181, 15.83], [1.854, 8.212, 17.111], [0.534, 7.869, 18.819], [2.919, 8.657, 13.628], [4.286, 0.094, 14.337], [0.38, 4.92, 18.381], [10.362, 10.295, 17.959], [4.116, 0.08, 18.287], [0.156, 6.13, 13.628], [0.461, 7.23, 15.958], [5.75, 3.475, 17.606], [9.156, 10.128, 20.269], [4.079, 3.071, 13.971]]}, "structure_after_r2SCAN": {"cell_angstrom": [10.5, 10.5, 29.0], "elements": "O O Si O O O O O O Si Si O Si Si Si O O O Si O O O Si O O O Si Si O O Si O O O Si O Si O O Si O O O O O Si O Si O Si Si O O Si Si Si O O O O O Si O O O O Si Si O O O O Hf O O Hf Hf O O Hf O O O Hf O O O O O O O O O Hf O O O Hf Hf O O Hf O Hf O O Hf O Hf O Hf O O O Hf O Hf Hf O O O O O Hf Hf O Hf Hf Hf Hf O O O O O O Hf O O O O Hf O O Ba Lu Ba O Ba Lu O Ba O O O O O O Ba O Ba", "tags": "01111011100000101111101111100001011011100010001001100011011011101101010121122121111122211211222211222111122221212111122222112112111111221122222211111111111111111", "positions_angstrom": [[4.499, 5.243, 7.828], [3.953, 1.146, 10.69], [6.781, 8.366, 11.688], [6.98, 6.198, 15.49], [6.005, 9.869, 11.592], [5.368, 9.921, 7.658], [7.988, 8.422, 12.74], [8.152, 2.995, 11.005], [8.919, 8.526, 8.71], [0.792, 3.009, 8.479], [7.914, 2.068, 6.204], [8.447, 5.785, 8.338], [2.76, 0.124, 5.464], [0.438, 2.083, 5.694], [8.534, 7.075, 9.468], [2.792, 8.955, 5.05], [1.886, 2.265, 9.382], [7.173, 7.626, 10.264], [0.597, 5.811, 14.783], [9.594, 6.709, 10.608], [9.211, 0.796, 9.4], [0.823, 3.657, 5.309], [5.488, 0.824, 11.06], [6.262, 0.977, 9.634], [0.783, 9.546, 8.977], [10.061, 3.245, 9.48], [0.215, 0.104, 11.959], [3.788, 9.513, 7.852], [1.086, 4.467, 7.76], [6.609, 2.054, 5.199], [2.963, 7.455, 5.881], [4.81, 6.072, 10.203], [4.731, 3.863, 5.574], [3.689, 5.645, 12.544], [4.828, 4.728, 9.316], [4.02, 1.155, 5.045], [2.95, 2.426, 10.597], [1.672, 8.007, 11.094], [5.933, 2.199, 11.843], [8.201, 5.135, 6.881], [9.337, 1.757, 5.451], [6.716, 5.608, 6.312], [10.094, 1.586, 11.74], [8.079, 3.522, 6.908], [2.84, 0.066, 7.083], [6.01, 0.874, 8.074], [5.589, 7.433, 12.307], [5.057, 2.26, 5.732], [9.622, 5.495, 6.11], [9.336, 2.106, 10.393], [5.042, 5.978, 11.826], [3.342, 8.028, 7.358], [1.396, 0.926, 5.004], [5.08, 5.308, 6.299], [1.905, 9.292, 10.155], [8.431, 6.38, 16.266], [7.493, 1.018, 7.395], [1.671, 10.543, 11.227], [2.321, 2.908, 11.953], [1.676, 6.366, 5.898], [6.217, 3.908, 9.572], [6.639, 3.494, 11.102], [9.768, 9.549, 11.061], [4.261, 6.503, 5.501], [3.357, 9.428, 9.429], [9.587, 5.552, 15.441], [0.707, 5.04, 6.248], [9.732, 9.73, 9.418], [0.707, 1.94, 7.276], [0.164, 9.951, 13.402], [5.08, 1.998, 7.345], [3.721, 3.747, 9.936], [9.55, 5.066, 22.021], [3.74, 7.258, 15.179], [1.626, 4.66, 15.348], [4.298, 2.479, 23.126], [7.798, 2.48, 23.128], [2.572, 5.815, 19.852], [6.047, 6.428, 23.501], [5.85, 9.256, 18.384], [0.938, 2.676, 17.841], [2.611, 9.995, 15.75], [9.286, 7.684, 19.506], [9.587, 9.087, 18.123], [0.794, 9.202, 21.745], [9.551, 3.623, 23.55], [4.298, 9.201, 21.742], [6.15, 1.542, 15.507], [8.349, 5.44, 17.657], [4.302, 6.48, 21.542], [8.965, 7.927, 16.483], [6.223, 2.44, 19.222], [7.792, 9.2, 21.743], [9.542, 10.314, 22.028], [7.796, 6.481, 21.542], [9.543, 1.18, 23.5], [3.447, 3.122, 18.839], [0.651, 6.508, 19.437], [6.046, 10.318, 22.031], [7.802, 3.951, 21.734], [2.547, 3.621, 23.544], [0.727, 1.138, 19.293], [7.741, 10.147, 17.953], [4.427, 0.594, 15.762], [9.523, 5.192, 19.89], [0.798, 6.482, 21.541], [6.05, 5.068, 22.019], [6.047, 1.183, 23.507], [0.795, 7.725, 23.131], [9.641, 2.474, 19.782], [4.296, 7.726, 23.131], [5.607, 9.188, 16.058], [9.542, 8.869, 23.555], [6.041, 5.24, 19.803], [9.746, 3.824, 18.308], [6.084, 10.543, 19.952], [7.6, 6.55, 19.43], [0.796, 2.478, 23.125], [2.546, 6.426, 23.497], [4.3, 3.95, 21.732], [2.546, 1.179, 23.498], [0.794, 1.231, 21.541], [6.762, 7.413, 17.765], [7.863, 1.343, 19.307], [7.793, 7.725, 23.132], [8.44, 2.481, 17.586], [2.557, 4.029, 17.317], [2.546, 10.313, 22.026], [5.29, 7.112, 16.265], [4.447, 6.436, 19.377], [4.133, 7.952, 17.963], [3.351, 2.499, 16.13], [2.527, 0.43, 19.852], [5.927, 7.854, 19.933], [4.304, 1.231, 21.544], [2.546, 8.868, 23.554], [4.391, 1.524, 19.478], [4.234, 5.438, 17.379], [7.794, 1.231, 21.544], [0.798, 3.951, 21.73], [6.043, 8.872, 23.56], [2.55, 5.065, 22.019], [9.546, 6.428, 23.499], [6.049, 3.625, 23.546], [1.53, 5.34, 11.012], [10.04, 7.739, 12.523], [7.737, 10.168, 15.097], [6.203, 4.765, 12.033], [0.988, 1.371, 15.45], [2.28, 8.161, 16.558], [0.966, 8.072, 18.266], [3.218, 8.837, 13.294], [4.096, 0.667, 13.8], [0.855, 5.198, 17.932], [10.77, 10.601, 17.556], [4.579, 0.348, 17.882], [0.302, 5.811, 13.15], [0.982, 7.387, 14.999], [6.256, 3.608, 16.979], [9.618, 10.404, 19.845], [4.047, 3.358, 13.776]]}, "run_times": ["melt and quench of 2 cells with the learned potential PET-MAD, 64 runs (161 atoms): 1,954 to 5,116 s each on 4 vCPUs (AMD EPYC, Intel Xeon).", "r²SCAN relaxation, 128 runs (161 atoms): 110 to 1,022 s each on 16 vCPUs (AMD EPYC, Intel Xeon).", "HSE06 single point, 4 runs (161 atoms): 421 to 685 s each on 16 vCPUs (AMD EPYC, Intel Xeon)."]}